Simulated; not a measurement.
{"title": "A matched pair for the selective deposition of Ru: RuO₄, with benzaldehyde as the inhibitor, on TiN(100) and on SiO₂", "precursor": "RuO₄ [ruthenium tetroxide]", "inhibitor": "benzaldehyde", "series": ["Selective deposition: each precursor, after benzaldehyde, on two surfaces. The first is bare TiN(100), and the second is amorphous SiO₂ with 4.1 OH per nm²", "Selective deposition: RuO₄ [ruthenium tetroxide], after each inhibitor, on two surfaces. The first is bare TiN(100), and the second is amorphous SiO₂ with 4.1 OH per nm²"], "method": "Plane-wave PAW DFT, on periodic slabs. Learned potentials quenched any glass and proposed the poses and paths, and r²SCAN+rVV10 refined the lowest, so it gives the structures, bond lengths and charges. The other functionals' energies are single points on those structures, with hybrids only where the slab has a gap. A lower pose or path may exist, and only a few sorts of first reaction were searched. On a layer those were up to three sorts at what is left of the surface, and one attack on the inhibitor.", "known_errors": "Such calculations failed our test of whether they predict a measured selectivity. A kinetic rule, which we fixed beforehand, turned their energies into a call of growth on one surface, on the other, or with no selectivity. It was right for 22 of 50 published cases (44%), where always saying “no selectivity” is right for 25. Of the 25 selective cases it got 6 and had 3 backwards, and it called 9 of the other 25 selective. Where all the functionals agreed it was right for 19 of 38. On 24 further cases it got 11, as does that same guess. This tests the slabs, the energies and that rule together, and says nothing of any one energy's accuracy. The simpler comparisons of rates that are given here weren't tested themselves, and neither they nor the methods' agreement should be read as a forecast of whether or where a film grows. Each surface is one small, ideal patch, which is taken to stay as it is. A rate is that of the most reactive site that was found, however scarce, so a face with few such sites can seem as reactive as one with many. Steps, grain boundaries, dirt, later reactions, the precursor's decomposition in the gas and the growth of nuclei are left out, so a ratio of first steps' rates isn't a film's selectivity. This method's transition states missed our check against measurements: r²SCAN+rVV10 put 18 of 19, mostly of small molecules on silicon and metals, lower against the gas than experiments do, and was off by 0.38 eV on average (76% of their mean size, or 3.7 decades in a rate at 250 °C), and rev-vdW-DF2 by 0.30 eV (59%). A second check judged r²SCAN+rVV10's mean errors by pass marks that we fixed beforehand. Its measurements are mostly of small molecules, and its desorptions mostly of weakly bound ones, near 200 K. The 55 free-energy barriers to desorption from metals were 22% off, mostly too high, which passes, but is no better than guessing one value for all (rev-vdW-DF2 was 30% off, mostly too low, and misses). Without Au and Ag r²SCAN+rVV10's error is 32%, which would miss. The 31 on bare oxides and graphite were 18% off, which passes (rev-vdW-DF2 was 29% off, and misses). The 20 prefactors of desorption were 1.5 decades off, mostly too high, which only just passes, but is no better than guessing one value for all. The 16 free-energy barriers to a first reaction on metals were 26% off, mostly too low, which misses (rev-vdW-DF2 was 26% off, mostly too low, and misses). The 14 free-energy barriers to a layer's decomposition on metals were 51% off, mostly too high, which misses, and is no better than guessing one value for all (rev-vdW-DF2 was 50% off, and misses). The worst was four times too high, in a perfect layer that left its fragments no free site, and 3 more layers gave no value. The 10 chances that a precursor reacts at a collision were 4.2 decades off, too high in 8, which misses, and is no better than guessing one value for all (rev-vdW-DF2 was 4.0 decades off, too high in 8, and misses). About half of those references are our estimates from the dose that saturates a face, whereas the calculation is for its best site. The 12 chances that H₂ or CH₄ reacts at a collision with a metal were 1.6 decades off, too high in 12, which passes (rev-vdW-DF2 was 1.0 decades off, too high in 10, and passes). The 43 full layers' densities were 27% off, which misses. On metals the outcome was right for 42 of 43 molecules that react on heating, and 18 of 27 that leave whole, which misses. Another 5 of its slowest cases hadn't ended. No rate was checked for a precursor of Mo, Ru or Hf, on a native oxide, or for any precursor on a layer. The SiO₂ slab isn't in its lowest form. The values here count from the slab as it was prepared, unless they say otherwise.", "definitions": "Energies are electronic ones, in eV, with no zero-point term. A binding energy, a top and a reaction energy count from the surface and the molecule apart, and are negative where they lie lower. A reaction's top is its highest saddle, or what stands in for one, and its products may lie higher still. Its barrier is that top above the whole molecule's bound state, as it's given. No barrier was searched between that state and the gas or a path's start, so the desorption barrier is taken as the binding's size. A reaction's values are those of the site where its path was followed, and its product may lie lower at another. A table of the fastest reaction's rates takes each method's own fastest at each temperature. But on a layer each reaction's way in from the gas was followed too, and gives the top where it's the harder step. A star marks what is bound to the surface, and ·H a molecule or ligand that has taken up a hydrogen.", "rates": {"about": "Rates are by transition-state theory, from each named method's energies on r²SCAN+rVV10's structures, with a value for each temperature. The spread is the range of the methods' logarithms. rev-vdW-DF2 and optB88-vdW are close kin, so their agreement shows little. Gases are ideal, with their translation, rigid rotation, symmetry number and spin. Calculated vibrations are r²SCAN+rVV10's harmonic ones, of the whole molecule and of the surface's light atoms that it engages. A small imaginary one counts as real, and any under 50 cm⁻¹ is raised to that. Vibrations from the clean face are r²SCAN+rVV10's harmonic ones for the same sort of state without the inhibitor, so they leave out any entropy that crowding takes. Estimated vibrations come from a rule of ours, which turns a gas's rigid motions into soft vibrations and is fitted to calculated ones, so their prefactors are only typical ones. On 919 calculated states, most of them outside that fit, it misses the free energy's thermal part by 12% on average (about 13-fold in a rate at 280 °C), and by far more with bulky ligands, so it's shifted to match a like calculated state where there is one. Every site is taken to cover 0.2 nm², to match the calculated one, to ignore its neighbours and to trap each molecule that strikes it while it's empty. Desorption follows from that by detailed balance. “At once” marks a constant over kT/h, about 10¹³ s⁻¹, where this theory fails and no spread is given. A reaction's rate is how fast an unreacted site is converted for good, if that were its only reaction. A product can fall back until its by-product leaves, or until a further step uses it up, which is assumed to take a second. Only the time that a site spends unreacted is counted, so a rate can exceed that step's. A reaction with no barrier, whose product lies below the bound molecule, is taken straight from the gas, with no wait as that molecule, so its rate is an upper limit. An H atom that splits off an arriving molecule on a metal is assumed not to return. The rate includes the wait for a molecule, so it can't exceed the collisions, and methods that all reach that limit may still differ on the barrier. Tunnelling, other conformers and a weakly bound molecule's free gliding are left out, so the spread isn't the whole error. These are single steps on an ideal face, and not rates of growth.", "celsius": [150, 250, 350], "pressures_Pa": {"precursor": 10, "inhibitor": 100}}, "surfaces": {"TiN(100)": {"is": "bare TiN(100)", "work_function_eV": {"r²SCAN+rVV10": 2.79}}, "SiO₂": {"is": "amorphous SiO₂ with 4.1 OH per nm²", "note": "This is one patch of 1.5 nm² of one glass, whose sites differ from each other and from other patches'. It has strained small rings, and hollows about 5 Å deep.", "slab's_band_edges_from_the_vacuum_eV": {"r²SCAN+rVV10": {"highest_filled": -8.15, "lowest_empty": -1.93}, "HSE06-D3(BJ)": {"highest_filled": -9.09, "lowest_empty": -1.75}}}}, "precursor_on_the_clean_surfaces": {"TiN(100)": {"cell": "1.16 nm², 104 atoms before the gas, 3×3 k-points and 540 eV", "doubts": ["Some of these results are doubtful; see the notes after them."], "whole_molecule": {"held_by": "4 bonds between its O and the face's Ti and 1 bond between its Ru and the face's N", "shortest_distances_Å": {"its O to the face's Ti": 1.73, "its Ru to the face's N": 1.98}, "its_most_stretched_bond": "Ru–O, by 22%", "bader_charge_of_the_bound_molecule_e": -2.63, "binding_energy_eV": {"r²SCAN+rVV10": -8.75, "rev-vdW-DF2": -7.29, "optB88-vdW": -7.72, "spread": "1.46 eV (17%)"}, "vibrations": "calculated", "desorption": {"log10_prefactor_per_second_at_250_C": 17.5, "log10_rate_constant_per_second": {"r²SCAN+rVV10": [-85.8, -66.1, -52.7], "rev-vdW-DF2": [-68.4, -51.9, -40.8], "optB88-vdW": [-73.5, -56.1, -44.3], "spread": [17.4, 14.2, 11.9]}}}, "fastest_reaction_by_r²SCAN+rVV10_at_250_C": {"equation": "RuO₄ → RuO₂* + O* + O*, in which further bonds part too", "doubts": ["Some of these results are doubtful; see the notes after them."], "sort": "scission of its Ru–O bond", "lengths_at_its_top_Å": {"Ru–O, parting": 2.93}, "bader_charge_of_the_gas's_atoms_at_its_end_e": -3.13, "reaction_energy_eV": {"r²SCAN+rVV10": -7.85, "rev-vdW-DF2": -6.43, "optB88-vdW": -6.95, "spread": "1.42 eV (18%)"}, "vibrations": "calculated", "log10_prefactor_per_second_at_250_C": 12.9, "notes_on_the_results": {"doubts": ["By r²SCAN+rVV10 at 250 °C its product mostly falls back, so its rate rests on the assumed further step, and would be higher if that is quicker.", "One of its bonds parts where no saddle was located, so its saddle is that of another stage.", "Bonds other than its own changed too, and the energies include that."]}}, "notes_on_the_results": {"doubts": ["The bound molecule has a bond far longer than in the gas (Ru–O, by 22%), so it's only loosely called whole."]}}, "SiO₂": {"whole_molecule": {"held_by": "no bond or hydrogen bond, going by distances", "shortest_distances_Å": {"its Ru to the face's O": 3.24}, "bader_charge_of_the_bound_molecule_e": -0.02, "binding_energy_eV": {"r²SCAN+rVV10": -0.64, "rev-vdW-DF2": -0.49, "optB88-vdW": -0.7, "HSE06-D3(BJ)": -0.7, "ωB97M-V": -0.62, "spread": "0.21 eV (33%)"}, "vibrations": "calculated", "desorption": {"log10_prefactor_per_second_at_250_C": 15.2, "log10_rate_constant_per_second": {"r²SCAN+rVV10": [8.9, 10.1, 10.9], "rev-vdW-DF2": [10.6, 11.5, 12.1], "optB88-vdW": [8.2, 9.5, 10.4], "HSE06-D3(BJ)": [8.2, 9.6, 10.5], "ωB97M-V": [9.1, 10.3, 11.1], "spread": [2.4, 2.0, 1.7]}}}, "fastest_reaction_by_r²SCAN+rVV10_at_250_C": {"equation": "O–H* + RuO₄ → O–RuO₃(OH)*", "doubts": ["Some of these results are doubtful; see the notes after them."], "sort": "addition of the face's O–H to its oxo ligand", "lengths_at_its_top_Å": {"O–H, parting": 1.39, "H–O, forming": 1.07, "Ru–O, forming": 2.22}, "bader_charge_of_the_gas's_atoms_at_its_end_e": -0.1, "reaction_energy_eV": {"r²SCAN+rVV10": 0.51, "rev-vdW-DF2": 0.62, "optB88-vdW": 0.41, "HSE06-D3(BJ)": 0.64, "ωB97M-V": 0.67, "spread": "0.26 eV (51%)"}, "vibrations": "calculated", "log10_prefactor_per_second_at_250_C": 11.0, "notes_on_the_results": {"doubts": ["By r²SCAN+rVV10 at 250 °C its product mostly falls back, so its rate rests on the assumed further step, and would be higher if that is quicker."]}}}}, "inhibitor_on_the_clean_surfaces": {"TiN(100)": {"cell": "1.16 nm², 104 atoms before the gas, 3×3 k-points and 540 eV", "whole_molecule": {"held_by": "1 bond between its O and the face's Ti and 4 bonds between its C and the face's Ti", "shortest_distances_Å": {"its O to the face's Ti": 1.95, "its C to the face's Ti": 2.53}, "its_most_stretched_bond": "O–C, by 11%", "bader_charge_of_the_bound_molecule_e": -1.15, "binding_energy_eV": {"r²SCAN+rVV10": -2.34, "rev-vdW-DF2": -1.88, "optB88-vdW": -2.06, "spread": "0.46 eV (20%)"}, "vibrations": "calculated", "desorption": {"log10_prefactor_per_second_at_250_C": 19.1, "log10_rate_constant_per_second": {"r²SCAN+rVV10": [-8.3, -3.0, 0.5], "rev-vdW-DF2": [-2.8, 1.4, 4.2], "optB88-vdW": [-4.9, -0.3, 2.8], "spread": [5.5, 4.4, 3.7]}}}, "fastest_reaction_by_r²SCAN+rVV10_at_250_C": {"equation": "benzaldehyde → C₇H₅O* + H*, by C–H scission, on the face's metal atoms", "doubts": ["Some of these results are doubtful; see the notes after them."], "sort": "scission of one of its C–H bonds on the face's metal atoms", "lengths_at_its_top_Å": {"C–H, parting": 2.08}, "bader_charge_of_the_gas's_atoms_at_its_end_e": -1.34, "reaction_energy_eV": {"r²SCAN+rVV10": -0.74, "rev-vdW-DF2": -0.29, "optB88-vdW": -0.54, "spread": "0.45 eV (61%)"}, "vibrations": "calculated", "log10_prefactor_per_second_at_250_C": 13.6, "notes_on_the_results": {"doubts": ["By r²SCAN+rVV10 at 250 °C its H could return within a second, so its rate holds only if that H is carried off.", "Its reaction energy is that of a lower form of the product, to which no way was calculated."]}}, "other_reactions": [{"equation": "benzaldehyde → C₇H₆O*, with new covalent bonds", "r²SCAN+rVV10": {"reaction_energy_eV": -1.45}, "notes_on_the_results": {"doubts": ["At 250 °C its product mostly falls back."]}}, {"equation": "benzaldehyde → C₇H₅O* + H*, by C–H scission, with the H going to the face's N", "notes_on_the_results": {"doubts": ["At 250 °C its product mostly falls back."]}}]}, "SiO₂": {"whole_molecule": {"held_by": "2 hydrogen bonds between its O and the face's H", "shortest_distances_Å": {"its O to the face's H": 1.7}, "bader_charge_of_the_bound_molecule_e": 0.08, "binding_energy_eV": {"r²SCAN+rVV10": -1.34, "rev-vdW-DF2": -1.26, "optB88-vdW": -1.52, "HSE06-D3(BJ)": -1.42, "ωB97M-V": -1.31, "spread": "0.26 eV (19%)"}, "vibrations": "calculated", "desorption": {"log10_prefactor_per_second_at_250_C": 18.5, "log10_rate_constant_per_second": {"r²SCAN+rVV10": [3.9, 6.7, 8.6], "rev-vdW-DF2": [4.7, 7.4, 9.2], "optB88-vdW": [1.6, 4.9, 7.1], "HSE06-D3(BJ)": [2.9, 5.9, 7.9], "ωB97M-V": [4.1, 6.9, 8.8], "spread": [3.1, 2.5, 2.1]}}}, "fastest_reaction_by_r²SCAN+rVV10_at_250_C": {"equation": "O–H* + benzaldehyde → O–(benzaldehyde·H)*", "doubts": ["Some of these results are doubtful; see the notes after them."], "sort": "addition of the face's O–H across its C=O bond", "lengths_at_its_top_Å": {"O–H, parting": 2.07, "H–O, forming": 0.98, "C–O, forming": 2.31}, "bader_charge_of_the_gas's_atoms_at_its_end_e": 0.05, "reaction_energy_eV": {"r²SCAN+rVV10": -0.96, "rev-vdW-DF2": -0.83, "optB88-vdW": -1.01, "HSE06-D3(BJ)": -1.09, "ωB97M-V": -1.03, "spread": "0.26 eV (27%)"}, "vibrations": "calculated", "log10_prefactor_per_second_at_250_C": 12.9, "notes_on_the_results": {"doubts": ["By r²SCAN+rVV10 at 250 °C its product mostly falls back, so its rate rests on the assumed further step, and would be higher if that is quicker.", "Its reaction energy is that of a lower form of the product, to which no way was calculated."]}}, "other_reactions": [{"equation": "benzaldehyde → C₇H₆O*, with new covalent bonds", "r²SCAN+rVV10": {"reaction_energy_eV": -1.39}}]}}, "inhibitor_layers": {"TiN(100)": {"form": "a layer of whole benzaldehyde molecules (benzaldehyde → benzaldehyde*)", "doubts": ["Some of these results are doubtful; see the notes after them."], "molecules_in_the_cell": 4, "molecules_per_nm2": 2.2, "height_Å": 3.6, "bonds_to_the_face": {"O–Ti": {"for_each_molecule": 1.0, "mean_Å": 1.96}, "C–Ti": {"for_each_molecule": 1.5, "mean_Å": 2.56}}, "share_of_the_face_hidden_from_above": 0.89, "widest_opening_from_above_Å": 1.1, "widest_opening_with_one_missing_Å": 6.0, "notes_on_the_results": {"doubts": ["In the full layer 2 of the 4 molecules carry an unpaired electron."]}}, "SiO₂": {"form": "a layer of C₇H₇O from benzaldehyde, held by C–O bonds, in place of some of the face's H (benzaldehyde + H* → C₇H₇O*)", "molecules_in_the_cell": 5, "molecules_per_nm2": 3.4, "height_Å": 5.0, "bonds_to_the_face": {"C–O": {"for_each_molecule": 1.0, "mean_Å": 1.44}}, "hydrogen_bonds": {"its O–H to the face's O": {"for_each_molecule": 0.4, "mean_Å": 1.98}}, "share_of_the_face_hidden_from_above": 0.85, "widest_opening_from_above_Å": 2.9, "widest_opening_with_one_missing_Å": 3.8, "face's_protons_left_in_the_cell": {"O–H": 1}, "notes_on_the_results": {"doubts": ["By r²SCAN+rVV10 this form wouldn't be taken up in 100 s at 100 Pa and then stay for a second, between 100 and 300 °C, so the layer may not form."]}}}, "precursor_on_a_full_layer": {"TiN(100)": {"note": "These take the layer as given, though r²SCAN+rVV10 doesn't show it to stay at 350 °C.", "cell": "1.78 nm², with 216 atoms in the slab and its layer, 2×2 k-points and a cutoff of 540 eV", "not_searched": ["No further reaction was searched, since in the learned potential the precursor reacts freely with the face itself.", "The products of scission of its Ru–O bond didn't keep their bonds as DFT relaxed them."], "whole_molecule": {"held_by": "bonding of its O to the face's Ti and bonding of its Ru to the face's Ti", "shortest_distances_Å": {"its O to the face's Ti": 1.76}, "height_of_its_Ru_above_the_undisturbed_layer's_highest_heavy_atom_Å": -1.3, "bader_charge_of_the_bound_molecule_e": -2.0, "binding_energy_eV": {"r²SCAN+rVV10": -6.34, "rev-vdW-DF2": -5.41, "optB88-vdW": -5.79, "spread": "0.93 eV (15%)"}, "vibrations": "estimated", "desorption": {"log10_prefactor_per_second_at_250_C": 17.8, "log10_rate_constant_per_second": {"r²SCAN+rVV10": [-57.5, -43.1, -33.3], "rev-vdW-DF2": [-46.4, -34.1, -25.8], "optB88-vdW": [-50.9, -37.8, -28.9], "spread": [11.1, 9.0, 7.5]}}}, "fastest_reaction_by_r²SCAN+rVV10_at_250_C": {"equation": "RuO₄ → its products* (C–O formed and Ru–O parted)", "doubts": ["Some of these results are doubtful; see the notes after them."], "sort": "the reaction of a pose as DFT relaxed it", "reaction_energy_eV": {"r²SCAN+rVV10": -8.78, "rev-vdW-DF2": -7.58, "optB88-vdW": -7.91, "spread": "1.20 eV (14%)"}, "vibrations": "estimated", "notes_on_the_results": {"doubts": ["No barrier was found on the path to its product, so its rate is an upper limit.", "That nothing hinders its way from the gas is the learned potential's finding alone."]}}}, "SiO₂": "It wasn't calculated, since this layer isn't shown to stay at any of these temperatures, by any of the methods."}, "precursor_on_a_layer_with_one_molecule_missing": {"TiN(100)": {"note": "These take the layer as given, though r²SCAN+rVV10 doesn't show it to stay at 350 °C.", "cell": "1.78 nm², with 202 atoms in the slab and its layer, 2×2 k-points and a cutoff of 540 eV", "not_searched": ["No further reaction was searched, since in the learned potential the precursor reacts freely with the face itself."], "whole_molecule": "No adsorbed state in which it stays whole is given.", "other_reactions": [{"equation": "RuO₄ → its products* (Ru–O parted)", "doubts": ["Some of these results are doubtful; see the notes after them."], "r²SCAN+rVV10": {"reaction_energy_eV": -8.66}, "notes_on_the_results": {"doubts": ["No barrier was found.", "That nothing hinders its way from the gas is the learned potential's finding alone."]}}], "notes_on_the_results": {"doubts": ["No sound bound state of the whole precursor was found, but a pose reacted as DFT relaxed it."]}}, "SiO₂": "It wasn't calculated, since this layer isn't shown to stay at any of these temperatures, by any of the methods."}, "comparison": {"about": "These are calculated steps on ideal slabs, and no forecast of whether or where a film grows, even where the methods agree. A rule that we built on such steps called 22 of 50 published cases of selective deposition rightly (44%), where always saying “no selectivity” gets 25. What follows comes from the same states as the rates above. The precursor's uptake is how often an empty site gains it for at least a second. Where the bound molecule stays that long, every collision is assumed to count, less any that a calculated saddle before that state turns back. Otherwise it's the collisions times the chance of its likeliest reaction that leaves its central atom there. It has a range where a product can fall back or carry that atom off, or where the whole molecule, if it ignored its neighbours, would fill most sites but leaves within a second, as the further step that uses that state up takes a second or no time. Where r²SCAN+rVV10 has a by-product leave within that second, its calculated exit is the further step, and gives no range. By our own criterion the inhibitor stays where a lone molecule takes the layer's form within 100 s at 100 Pa, and then can't return to the gas within a second. A form that loses an H to a metal, or an acidic one to a bare metallic nitride's N or a metal's adsorbed O (whose hop to the metal is assumed), stays instead unless it's over 0.2 eV uphill in free energy, with that H adsorbed or gone as H₂ at 0.1 Pa, and always where we lack the H's energy. The layer is then taken to be complete, unless heat removes one of its molecules, or takes one over the top of a scission on a metal (other than a β hydrogen's), within a second, which may only thin it, and the precursor then has no rate. Nor has it where a form that wouldn't last crosses such a top, or loses one of two fragments other than H, sooner than it returns to the gas. Otherwise, where no form stays the surface is taken to be clean, though a few molecules may still break there, and where only another form does, whose layer wasn't calculated, the precursor has no rate. A layer is full by our own cut-off on what a further molecule gains, and a missing molecule's site is as it was before the inhibitor came. Further bonds, cross-links and reactions of a molecule's leftover ligands are left out, and only a few sorts of loss were searched. A form that has given off a by-product is assumed not to return, though on a hydroxylated oxide it might, by taking a neighbouring OH's proton.", "the_inhibitor's_fate": {"TiN(100)": {"r²SCAN+rVV10": ["stays", "stays", "doesn't stay"], "rev-vdW-DF2": ["stays", "doesn't stay", "doesn't stay"], "optB88-vdW": ["stays", "is thinned by heat", "doesn't stay"]}, "SiO₂": {"r²SCAN+rVV10": ["doesn't stay", "doesn't stay", "doesn't stay"], "rev-vdW-DF2": ["doesn't stay", "doesn't stay", "doesn't stay"], "optB88-vdW": ["doesn't stay", "doesn't stay", "doesn't stay"], "HSE06-D3(BJ)": ["reacts too slowly to stay", "doesn't stay", "doesn't stay"], "ωB97M-V": ["reacts too slowly to stay", "doesn't stay", "doesn't stay"]}}, "log10_of_the_precursor's_uptake_on_TiN(100)_over_that_on_SiO₂": {"without the inhibitor": {"r²SCAN+rVV10": ["11.3 to 23.4", "10.0 to 22.0", "9.1 to 21.1"], "rev-vdW-DF2": ["12.2 to 24.7", "10.7 to 23.1", "9.6 to 21.9"], "optB88-vdW": ["10.1 to 22.2", "9.0 to 21.1", "8.2 to 20.3"], "spread": [2.5, 2.0, 1.6]}}, "at_250_C": {"the inhibitor": "By r²SCAN+rVV10, on TiN(100) the inhibitor stays, and on SiO₂ it doesn't stay. On TiN(100) the full layer's last molecule desorbs in about 10^0 s. On TiN(100) no rate is given for the layer's loss by H₂. By rev-vdW-DF2, on TiN(100) it doesn't stay. By optB88-vdW, on TiN(100) it is thinned by heat.", "without the inhibitor": "By r²SCAN+rVV10, on TiN(100) the precursor binds by 8.8 eV and stays, and is assumed to be taken up at every collision, which is an upper limit, as any barrier on its way in is left out. On TiN(100) its bound state already has a bond far longer than in the gas, and so is partly reacted. On SiO₂ the precursor is taken up by reacting (O–H* + RuO₄ → O–RuO₃(OH)*), at under 10^-10 s⁻¹, or at about 10^-6 s⁻¹ if that product, which can fall back, is used up at once. Its calculated uptake is at least tenfold faster on TiN(100) by all 3 methods."}}, "run_times": {"about": "Measured hours of all the calculations that this pair draws on, most of which other records share. A card is a GPU.", "programs": ["dft", "dft", "PET-MAD-S 1.6.0", "simple-dftd3 1.7"], "r²SCAN+rVV10": {"core_hours": 2033.06}, "rev-vdW-DF2": {"core_hours": 124.19}, "optB88-vdW": {"core_hours": 135.73}, "HSE06-D3(BJ)": {"core_hours": 0.23, "card_hours": 0.1}, "ωB97M-V": {"core_hours": 0.95, "card_hours": 0.2}, "searches, and other runs": {"core_hours": 420.29, "card_hours": 0.18}}}